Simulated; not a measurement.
{"formula": "MgHf5Ru6", "space_group": "Immm", "property": "relaxed structure and formation energy", "method": {"name": "r²SCAN", "program": "dft", "known_error": "On alloys and other crystals with few anions or none in our tests, it missed measured formation enthalpies by 0.05 eV per atom and volumes by 1.5% on average. Its competing phases and elements may have used any of our builds. Put on one zero, their energies agreed within 0.13 meV per atom in nine of ten, but about one magnetic run in fifty ended in another state."}, "notes": ["A learned potential took the relaxation's first steps, and DFT finished it. No distortion of lower symmetry was looked for, except any that an order of spins or orbitals brings, so the crystal may be unstable against one.", "The values with spin–orbit coupling rest on a further run, with no atom moved. All the others leave it out.", "The hull is built from a list of measured and predicted phases of these elements, in the same method. Most of those were relaxed by a learned potential and then loosely by DFT, which in a few left the potential's cell as it was.", "In our tests the cohesive energies of 22 transition metals missed by 0.4 eV per atom on average, and a compound carries its elements' errors in proportion.", "The states at the Fermi level are averaged over about 0.1 eV.", "A label such as Hf1 counts that element's sites, in the structure's order.", "The formation energy is relative to hcp Mg, hcp Hf and hcp Ru.", "Our list of phases has no other structure of this formula, so none was compared."], "values": {"formation_energy_eV_per_atom": -0.75, "energy_above_hull_meV_per_atom": 0, "cohesive_energy_eV_per_atom": 6.69, "band_gap_eV": 0.0, "states_at_fermi_level_per_eV_per_atom": 0.34, "unenhanced_sommerfeld_coefficient_mJ_per_K2_per_mol_of_atoms": 0.8, "density_g_per_cm3": 12.79, "volume_Å3_per_atom": 16.48, "magnetic_order": "none", "formation_energy_with_spin_orbit_eV_per_atom": -0.756, "band_gap_with_spin_orbit_eV": 0.0, "states_at_fermi_level_with_spin_orbit_per_eV_per_atom": 0.35, "dimensions_of_bonding": 3, "is_polar": false, "nearest_neighbours_Å": {"Hf–Ru": 2.73, "Mg–Ru": 2.8}, "neighbours": {"Mg": "8 Ru (4 at 2.80 and 4 at 2.81 Å) and 6 Hf (4 at 3.14 and 2 at 3.21 Å)", "Hf1": "8 Ru (4 at 2.76 and 4 at 2.79 Å), 2 Mg at 3.21 Å and 4 Hf at 3.22 Å", "Hf2": "8 Ru (2 at 2.75, 2 at 2.76 and 4 at 2.77 Å) and 6 Hf (2 at 3.21, 2 at 3.22 and 2 at 3.25 Å)", "Hf3": "8 Ru (2 at 2.73, 4 at 2.79 and 2 at 2.82 Å), 2 Mg at 3.14 Å and 4 Hf (2 at 3.21 and 2 at 3.25 Å)", "Ru1": "6 Hf (2 at 2.73 and 4 at 2.76 Å), 2 Mg at 2.80 Å and 6 Ru (1 at 3.13, 4 at 3.22 and 1 at 3.30 Å)", "Ru2": "7 Hf at 2.75 to 2.82 Å, 1 Mg at 2.81 Å and 6 Ru at 3.17 to 3.25 Å"}, "lowest_mixture_of_other_formulas": [{"formula": "HfRu", "space_group": "Pm-3m", "share_of_atoms": 0.833, "formation_energy_eV_per_atom": -0.864, "structure_is_from": "the Materials Project"}, {"formula": "Mg3Ru2", "space_group": "P4_132", "share_of_atoms": 0.139, "formation_energy_eV_per_atom": -0.138, "structure_is_from": "the Materials Project"}, {"formula": "Ru", "share_of_atoms": 0.028}], "energy_above_that_mixture_meV_per_atom": -10}, "structure": {"cell": {"a": 4.536, "b": 6.425, "c": 13.574}, "sites": [["Mg", "2a", 0, 0, 0], ["Hf", "2d", 0.5, 0, 0.5], ["Hf", "4i", 0, 0, 0.3321], ["Hf", "4j", 0.5, 0, 0.1601], ["Ru", "4h", 0, 0.2435, 0.5], ["Ru", "8l", 0, 0.2527, 0.1685]], "relaxed_in": "r²SCAN", "before_relaxation": {"source": "a guess, made by putting other elements into another crystal's structure, and relaxing or resizing it with learned potentials", "space_group": "Immm", "cell": {"a": 4.541, "b": 6.43, "c": 13.619}, "sites": [["Mg", "2a", 0, 0, 0], ["Hf", "2d", 0.5, 0, 0.5], ["Hf", "4i", 0, 0, 0.3317], ["Hf", "4j", 0.5, 0, 0.1585], ["Ru", "4h", 0, 0.2441, 0.5], ["Ru", "8l", 0, 0.2527, 0.1687]]}}, "notes_on_the_results": {"notes": ["The relaxed crystal is itself among the listed phases, one built by analogy with a form of Hf₅Ru₆Al.", "No lower state came from starting with parallel spins."]}, "run_times": {"relaxation_and_ground_state": ["The learned potential PET-MAD, first guess at the structure, which DFT may not use (12 atoms): 13 s on 4 vCPUs (AMD EPYC).", "r²SCAN single point, 4 runs (12 atoms): from 14 s (160 k-points, light settings) to 27 s (160 k-points, spin-polarised, light settings) on 4 vCPUs (AMD EPYC), summing to 87 s.", "r²SCAN single point (12 atoms, 480 k-points): 14 s on 16 vCPUs (AMD EPYC).", "r²SCAN relaxation, 2 runs (12 atoms): 11 s (192 k-points, 5 steps) and 17 s (480 k-points, 4 steps) on 16 vCPUs (AMD EPYC).", "r²SCAN single point with band energies (12 atoms, 240 k-points, bands at 193 k-points): 20 s on 16 vCPUs (AMD EPYC).", "r²SCAN single point with density of states (12 atoms, 135 k-points, 1,080-point k-mesh for the density of states): 16 s on 16 vCPUs (AMD EPYC).", "r²SCAN+SOC single point with density of states (12 atoms, 135 k-points, 1,080-point k-mesh for the density of states): 51 s on 16 vCPUs (AMD EPYC).", "Together these used 41 vCPU-minutes."]}}